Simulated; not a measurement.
{"material": "amorphous Ge₃₇Te₅₀Se₁₃", "nominal_atomic_percent": {"Ge": 37.0, "Se": 13.0, "Te": 50.0}, "how_its_cells_were_made": "A learned potential (a NEP) cooled 6 melts of about 100 atoms (starting temperature 1200 K) at 0.7 K/ps, under 0.3 GPa, and another, PET-MAD, annealed them. VASP, in r²SCAN+rVV10 without spin, then relaxed each glass's atoms and volume at 0 K. The melts were cooled under a load, which was chosen to bring six trial glasses near their measured densities. So fast a quench leaves more disorder than a real glass has, and the composition may really crystallise or unmix.", "cell": "Number 4 of 6. One cell's values scatter about the glass's.", "atoms_in_the_cell": {"Ge": 37, "Se": 13, "Te": 50}, "structure": {"method": "A learned potential's quench, last relaxed in r²SCAN+rVV10 by our DFT code.", "cubic_cell_side_angstrom": 14.799, "positions_angstrom": {"Ge": [[11.44, 9.06, 7.65], [5.07, 1.15, 10.45], [0.91, 12.73, 4.07], [6.74, 3.77, 8.34], [3.69, 12.91, 8.25], [11.81, 4.67, 12.33], [11.62, 6.98, 14.59], [8.87, 13.4, 1.14], [0.41, 6.61, 6.97], [2.63, 5.27, 3.8], [11.01, 6.64, 2.17], [13.6, 13.52, 13.87], [8.37, 7.25, 6.59], [12.07, 0.46, 1.85], [12.71, 8.48, 11.49], [6.96, 12.55, 9.4], [0.17, 4.14, 9.73], [11.98, 0.9, 11.0], [2.16, 10.69, 1.83], [5.45, 9.92, 6.81], [8.26, 2.19, 5.02], [6.83, 12.2, 13.62], [13.6, 12.08, 10.29], [3.75, 8.23, 14.33], [10.49, 3.44, 8.59], [5.71, 8.92, 11.72], [4.48, 4.53, 0.31], [4.65, 2.44, 3.69], [9.51, 0.24, 4.1], [14.43, 1.17, 10.75], [9.88, 10.61, 6.44], [14.17, 10.63, 14.14], [5.99, 1.18, 0.05], [5.89, 5.41, 12.2], [13.66, 5.41, 3.76], [8.16, 8.32, 4.39], [12.5, 13.68, 5.9]], "Se": [[4.9, 3.53, 9.9], [9.67, 10.14, 4.1], [4.7, 12.31, 10.29], [14.63, 10.12, 11.73], [10.03, 6.09, 13.03], [3.5, 5.3, 13.1], [14.68, 2.06, 8.51], [10.66, 6.85, 7.02], [3.51, 3.71, 5.38], [3.48, 9.48, 12.19], [2.25, 10.75, 4.22], [10.96, 1.12, 8.85], [6.83, 3.27, 3.32]], "Te": [[6.9, 3.76, 14.41], [10.26, 3.77, 5.93], [7.44, 13.53, 3.34], [1.85, 6.06, 9.08], [10.73, 2.36, 12.75], [10.06, 13.16, 6.87], [3.34, 2.43, 1.37], [11.64, 9.5, 13.9], [8.58, 4.47, 10.02], [6.29, 5.64, 6.51], [4.13, 0.8, 12.87], [1.88, 14.77, 5.46], [5.81, 7.34, 9.67], [0.91, 8.73, 0.6], [0.69, 13.74, 11.6], [8.12, 14.52, 13.55], [5.61, 8.85, 4.43], [14.0, 8.69, 8.04], [5.47, 12.46, 6.37], [3.37, 0.65, 8.51], [13.43, 11.61, 4.66], [11.55, 13.28, 11.85], [14.21, 13.91, 7.82], [7.54, 0.3, 10.46], [3.45, 9.2, 8.37], [11.58, 4.17, 2.75], [12.94, 0.94, 4.31], [7.82, 9.41, 8.05], [6.89, 1.5, 7.1], [13.82, 1.28, 0.14], [1.66, 11.38, 7.72], [1.17, 13.09, 1.45], [12.83, 7.89, 3.55], [4.67, 10.47, 1.17], [1.8, 7.46, 4.92], [4.33, 12.71, 14.21], [12.35, 5.16, 9.74], [4.47, 6.31, 2.23], [8.43, 6.86, 2.3], [6.62, 7.66, 13.8], [13.79, 4.58, 6.28], [0.74, 4.18, 2.4], [10.92, 9.93, 10.03], [0.73, 3.13, 12.07], [11.45, 12.75, 1.42], [9.68, 1.52, 1.67], [8.14, 10.86, 0.57], [13.73, 5.63, 13.83], [4.39, 14.7, 4.15], [7.63, 10.85, 11.54]]}}, "density": {"method": "The volume that VASP's r²SCAN+rVV10 gave after the learned potential's quench.", "known_error": "It was about 4% under the measured density in 32 chalcogenide glasses and films.", "g_per_cm3": 5.17}, "thermal_conductivity": {"method": "Calculated by the harmonic theory of Allen and Feldman, in r²SCAN+rVV10 without spin, by our plane-wave PAW DFT code. That relaxed the cell's atoms again at its volume, to 0.003 eV/Å, and found its force constants by perturbation theory, at 300 eV and Γ. They were interpolated to 4×4×4 wavevectors, with the long-ranged forces of the Born charges. A mode's diffusivity sums its couplings to the others by the heat flux, and we gave that sum's delta function a Gaussian's standard deviation of 0.32 meV, which is four spacings of the lower half of the modes. The modes have Bose–Einstein statistics, and the structure is frozen at every temperature. Anharmonicity, the long free paths of sound waves, any electrons' heat and a film's interfaces are left out.", "known_error": "It usually reads low, and it failed its check on changes. For about 35 chalcogenide glasses and films at room temperature, it gave a median of about 0.75 of the measured value, and 0.6 to 1.15 for eight in ten. Most bulk selenides read about 0.7, as did Ge₂Sb₂Te₅, the best-measured film, while one laboratory's films and two Te-rich glasses mostly read high. It followed the changes among bulk Ge–Ga–Se glasses, but among like tellurides it did worse than assuming none. Other temperatures are unchecked, and many such glasses soften or crystallise below 600 K.", "at_300_k_w_per_m_k": 0.138, "along_x_y_and_z_at_300_k_w_per_m_k": [0.12, 0.14, 0.153], "by_temperature_w_per_m_k": {"100 K": 0.128, "150 K": 0.134, "200 K": 0.136, "250 K": 0.137, "300 K": 0.138, "400 K": 0.138, "500 K": 0.139, "600 K": 0.139}}, "dielectric_response": {"method": "Perturbation theory in r²SCAN+rVV10 by our DFT code, on one shifted k-point, with the ions' part from the harmonic modes at Γ. One soft mode can dominate that part in a cell.", "known_error": "These weren't checked against measurements, and defect levels in a quenched cell's gap can inflate them. In 99 chalcogenide cells the electronic constant was a median 6% above that of a method in VASP, and the static one 9%. In this cell, the program warned that the k-points may be too few for this response.", "electronic_dielectric_constant": 15.0, "static_dielectric_constant": 26.7, "mean_born_charges_e": {"Ge": 2.17, "Se": -1.67, "Te": -1.17}}, "run_times": ["r²SCAN+rVV10 relaxation, perturbation theory with a field and Allen–Feldman sums in our DFT code (100 atoms): 1,421 s on 16 vCPUs (AMD EPYC)."]}